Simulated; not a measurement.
{"formula": "Tb7RhI12", "space_group": "R-3", "property": "point defect", "of": {"defect": "O on I's site", "site": ["I", "18f", 0.0507, 0.1817, 0.8401]}, "method": {"name": "HSE06 supercell at one k-point, with the atoms held where r²SCAN+rVV10 left them after a search in PBEsol, and corrected for its size", "program": "VASP 6.6.1, with our DFT code for the band gap and the permittivities, our DFT code for the search for higher spins, and pydefect 0.10.1 for the correction"}, "notes": ["Only the nearest neighbours are listed, so longer bonds may be left out.", "The remaining notes are on the crystal's structure and ground state.", "Tb is calculated as trivalent, with its 4f electrons held in the core, so their moment and levels are left out. Its PAW file is pslibrary's, regenerated with an added f projector that was set by agreement with VASP.", "The ground state's values with spin–orbit coupling are our DFT code's without it, plus the changes that VASP finds in r²SCAN, since our DFT code can't add it with our PAW files that hold 4f electrons in the core."], "caution": "Some of these results are doubtful; see the notes after them.", "values": {"host_band_gap_eV": 0.45, "stable_charges": [0, -1], "transition_levels": [{"charges": "0/-1", "above_valence_band_eV": null, "below_conduction_band_eV": null}]}, "structure": {"cell": {"a": 15.436, "c": 10.733}, "sites": [["Tb", "3a", 0, 0, 0], ["Tb", "18f", 0.0442, 0.16, 0.3591], ["Rh", "3b", 0, 0, 0.5], ["I", "18f", 0.016, 0.5876, 0.16], ["I", "18f", 0.0507, 0.1817, 0.8401]], "relaxed_in": "r²SCAN+rVV10", "starting_structure": "a calculated one from the Materials Project"}, "ground_state": {"method": "r²SCAN+rVV10", "program": "our DFT code", "energy_above_hull_meV_per_atom": 0, "magnetic_order_without_4f_moments": "none"}, "notes_on_the_results": {"notes": ["Charges from +1 to −1 were calculated, in a supercell of 60 atoms whose images lie 10.7 Å apart. There, at one mean-value k-point, away from Γ, VASP relaxed nine defect structures with PBEsol, and then, with r²SCAN+rVV10, the best at each charge that the defect held. A relaxation stops, often at its first step in the second functional, once it is predicted to gain under 4 meV more in the first or 8 meV in the second, and that gain is counted. One that runs out of steps may have up to 50 meV left. The size correction (after Kumagai and Oba) uses a static permittivity of 10.1 to 18.6 by axis, from our DFT code's perturbation theory with r²SCAN. That functional gives this crystal a direct gap of only 0.19 eV, so the permittivity is a rough one, from a coarse k-mesh that avoids the points of high symmetry. Of two sites it is on the one that is lowest at a charge of −1, by 1.31 eV in PBEsol. Its other charges were started only there, and on another site its levels may differ.", "VASP then ran HSE06 on three of the defect's structures and on the perfect cell, with the atoms held. Those are the states that were stable in r²SCAN or might become so, and the hybrid hasn't tested any other charge. The valence-band top is the perfect cell's highest level, moved by r²SCAN's step from its k-point to the true top, and the gap of 0.4 eV is HSE06's by our DFT code. These values leave out spin–orbit coupling, which hardly changes the ground state's gap. The 4f electrons of Tb are held in the core, so any band edge, level or trapping that they would bring is left out.", "A carrier that is widely spread in r²SCAN isn't shown to be localised in the hybrid. In so small a cell its exchange with itself and the size correction then make its level too deep, so that isn't settled. In our tests such acceptors came out 0.15 to 0.35 eV deeper than measured.", "As the Fermi level rises through the gap, the defect's charge goes from 0 to −1. (0/−1) isn't settled, and came out 0.42 eV above the valence-band top and 0.03 eV below the conduction-band bottom. No positive state was found to be stable in the gap (though the crossing (+1/0) lies only 0.05 eV inside the valence band).", "At a charge of −1, it has 3 Tb at 2.09 to 2.27 Å, where I had 3 Tb at 3.04 to 3.20 Å, and lies 1.2 Å off the site. At a charge of 0, with one unpaired electron and 82% of the atoms' spin on five Tb, it has 3 Tb at 2.10 to 2.27 Å, where I had 3 Tb at 3.04 to 3.20 Å, and lies 1.2 Å off the site.", "Where a closed shell's last filled and first empty orbitals lay close in energy and were at least partly localised, our DFT code relaxed it in r²SCAN+rVV10 both without spin and as a triplet. For the charge of −1, where they lay 0.12 eV apart, the triplet puts an electron into the conduction band, and so isn't counted as a state of the defect; its total energy is 0.01 eV higher than the closed shell's. With the true, wider gap the defect might hold such a triplet, so the spin at −1 is unsure in r²SCAN+rVV10. Our DFT code then ran HSE06 on both spins, each held at its own structure in r²SCAN+rVV10. In HSE06 the triplet at −1 puts a carrier into a band. At the closed shell's structure instead, the triplet puts a carrier into a band. No state with opposed spins and no net moment was sought.", "Not every starting structure settled in the search for a distortion that traps a hole at a charge of −1, so a lower state at a charge of 0 may have been missed.", "The remaining notes are on the crystal's structure and ground state.", "The ground state's band edges weren't searched for again with spin–orbit coupling, so its gap with that may be too wide.", "In r²SCAN+rVV10, a gap as narrow as this crystal's is often half the real one, or less."], "on_the_method": {"known_error": "Only two deep acceptors' levels were checked, which were 0.06 and 0.13 eV deeper than measured."}}, "run_times": {"this_property": ["Our DFT code, r²SCAN single point (20 atoms, 3×3×3 k-mesh): 43 s on 4 vCPUs (Intel Xeon).", "Our DFT code, r²SCAN single point (20 atoms, 4×4×4 k-mesh): 16 s on 16 vCPUs (Intel Xeon).", "Our DFT code, r²SCAN single point with band energies, 3 runs (20 atoms, 28 k-points): from 14 s (bands at 15 k-points) to 22 s (bands at 46 k-points) on 16 vCPUs (AMD EPYC), summing to 55 s.", "Our DFT code, r²SCAN single point with band energies (20 atoms, 3×3×3 k-mesh, bands at 4 k-points): 22 s on 4 vCPUs (Intel Xeon).", "Our DFT code, HSE06 single point with band energies, 2 runs (20 atoms, 3×3×3 k-mesh): 8.9 min (bands at 4 k-points) and 14 min (bands at 9 k-points) on 32 vCPUs (Intel Xeon).", "Our DFT code, HSE06 single point (20 atoms, 3×3×3 k-mesh): 2.7 min on 32 vCPUs (Intel Xeon).", "Our DFT code, r²SCAN DFPT permittivity and Born charges with their ground state (20 atoms, 3×3×3 k-mesh): 8.7 min on 16 vCPUs (AMD EPYC).", "Our DFT code, r²SCAN DFPT Γ-point phonons with their ground state (20 atoms, 3×3×3 k-mesh): 59 min on 16 vCPUs (Intel Xeon).", "pydefect, finite-size charge corrections, 14 runs: 2 to 3 s each on 4 vCPUs, summing to 36 s.", "Our DFT code, r²SCAN+rVV10 relaxation of a supercell's atoms, to compare its spins (60 atoms, 1 k-point, 3 steps): 6.7 min on 4 vCPUs (Intel Xeon).", "Our DFT code, r²SCAN+rVV10 relaxation of a supercell's atoms, to compare its spins (60 atoms, 1 k-point, spin-polarised, 4 steps): 2.9 min on 16 vCPUs (Intel Xeon).", "Our DFT code, HSE06 single point of a supercell, to compare its spins (60 atoms, 1 k-point): 7.6 min on 4 vCPUs (Intel Xeon).", "Our DFT code, HSE06 single point of a supercell, to compare its spins, 2 runs (60 atoms, 1 k-point, spin-polarised): 14 to 16 min each on 16 vCPUs (Intel Xeon).", "Its runs, timed or not, include those on the perfect crystal, and the semilocal search for the defect's structures."]}}